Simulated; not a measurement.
{"formula": "TiVW", "space_group": "P-1", "property": "magnetic ground state among collinear orders", "method": {"name": "r²SCAN", "program": "dft", "known_error": "On metals with no moment on V to Ni or in an f shell in our tests, it told rightly whether a magnet has a net moment or is an antiferromagnet in 4 of 7, gave moments to 7 of 18 that have no magnetic order, and made weak magnets' moments several times too large. Its competing phases and elements may have used any of our builds. Put on one zero, their energies agreed within 0.13 meV per atom in nine of ten, but about one magnetic run in fifty ended in another state."}, "notes": ["The moments are spins alone, and a site's is that within a sphere whose radius is about 0.4 of its atom's shortest bond.", "The values with spin–orbit coupling rest on a further run, with no atom moved and the spins started along c. All the others leave it out.", "The crystal's structure is within 0.1 Å of space group C2/m."], "caution": "Some of these results are doubtful; see the notes after them.", "structure": {"cell": {"a": 2.722, "b": 2.751, "c": 13.143, "alpha": 89.22, "beta": 89.17, "gamma": 69.27}, "sites": [["Ti", "2i", 0.2224, 0.2295, 0.4056], ["V", "2i", 0.2443, 0.2453, 0.0748], ["W", "2i", 0.2657, 0.2614, 0.7658]], "relaxed_in": "r²SCAN", "starting_structure": "a calculated one from the Alexandria database"}, "values": {"magnetic_order": "antiferromagnetic", "kind_of_order_is_decided_in_this_method": true, "net_moment_μB_per_formula_unit": 0.0, "site_moments_μB": {"Ti": [0.36, -0.36], "V": [0.05, -0.05]}, "with_spin_orbit": {"sizes_of_spin_moments_μB": {"Ti": 0.37}}, "without_it_on_the_same_k_points": {"sizes_of_spin_moments_μB": {"Ti": 0.37}}, "list_of_orders": [{"order": "the ground state's order (spins opposed in half of the Ti–Ti pairs at 2.74 Å and half at 3.37 Å)", "energy_meV_per_magnetic_atom": -6.2}, {"order": "spins opposed in half of the Ti–Ti pairs at 2.74 Å and all at 3.37 Å", "energy_meV_per_magnetic_atom": -3.5}, {"order": "no moments", "energy_meV_per_magnetic_atom": 0}]}, "ground_state": {"method": "r²SCAN", "program": "dft", "energy_above_hull_meV_per_atom": 72}, "notes_on_the_results": {"notes": ["By their coarse meshes of k-points, the list's energies can be several meV off.", "The crystal's relaxation began in space group Cmme with 6 atoms in the primitive cell, and didn't keep that symmetry.", "Spins are parallel out to 2.72 Å, and opposed in all of the Ti–Ti pairs at 2.75 Å and in none at 2.93 Å. The spins form alternating (0 1 −2) layers, 2.4 Å apart. Only some starts reach its moments, and DFT often gives such a metal moments that the real one lacks, so this one's may not be real.", "This is the lowest state found from 13 collinear starts. The list's distances and energies, per Ti, are from rougher runs with fewer k-points, on the structure relaxed from parallel spins. With the two compared states relaxed and with the full k-points, this state lies 10.6 meV per Ti below the state without moments."]}}